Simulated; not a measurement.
{"formula": "SrTiO3", "space_group": "Pm-3m", "property": "a dopant's or impurity's charge states, levels and formation energy", "of": {"defect": "interstitial Pd"}, "series": ["Guests between the atoms in SrTiO3 (Pm-3m)", "Pd between the atoms in different crystals"], "results": {"r²SCAN": {"method": {"name": "r²SCAN supercell at one k-point, searched from several starting structures in PBEsol, corrected for its size, and set against HSE06's band edges, with the energies of the states that are stable or nearly so from a larger supercell of 130 atoms", "program": "VASP 6.6.1 for the supercells and the alignment of the band edges, and our DFT code for the host's permittivities, gap in HSE06 and competing phases, with our own scripts for the search, the relaxations and the size correction", "known_error": "As it's run here, against 10 measured levels of interstitials (all in Si or Ge), this method was 0.08 eV off on average, or 7% of the gap (18% at worst), where guessing mid-gap is 27% off. Any that it didn't find in the gap (2) count as at its edge. That passed our mark. As it's run here, against 33 measured levels of 4d and 5d metals on a site (21 in Si or Ge), this method was 0.18 eV off on average, or 14% of the gap (35% at worst), and mostly too high, where guessing mid-gap is 26% off. Any that it didn't find in the gap (5) count as at its edge. That passed our mark. The tests of the method as it's run here weren't blind: the calculation, and our rules for which values count, were refined after results on those cases had been seen, though nothing was fitted to them. Formation energies were checked only for 8 interstitial 3d metals in Si, and were 0.43 eV (16%) from measured ones on average, and mostly too low.", "formation_energies": "They are VASP's, all lowered by 0.18 eV, which is our DFT code's difference from it on single points at a charge of +2, each with its own elements. That is because VASP's PAW files here are lighter."}, "values": {"host_band_gap_in_HSE06_eV": 3.33, "stable_charges": [2, 1, 0], "further_charges_may_be_stable": true, "transition_levels": [{"charges": "+2/+1", "rests_on": "the carrier's orbital in the distorted cell without it, which avoids self-interaction", "above_valence_band_eV": 2.45, "below_conduction_band_eV": 0.88, "kind": "electron localised at the defect"}, {"charges": "+1/0", "above_valence_band_eV": null, "below_conduction_band_eV": null}], "formation_energy_with_fermi_level_at_valence_band_top_eV": {"+2": -0.38, "+1": 2.07, "0": 5.23}, "formation_energy_with_fermi_level_in_mid_gap_eV": 2.95, "growth_for_these_energies": {"favours_the_defect": "most", "chemical_potentials_from_elements_at_0_K_eV": {"Pd": 0.0}, "in_equilibrium_with": ["elemental Pd"]}, "unpaired_electrons": {"+2": 0, "+1": 1, "0": 0}, "capture_of_a_carrier": {"charge_before": 1, "captures": "hole", "zero_phonon_line_eV": 2.45, "relaxation_energy_eV": 1.02, "mean_phonon_energy_meV": 61, "huang_rhys_factor": 16.6, "classical_barrier_to_nonradiative_capture_eV": 0.51, "emission_peak_if_radiative_eV": 1.44, "emission_width_at_300_K_eV": 0.65}}, "bader_charges": {"method": "Bader's partition of r²SCAN's density in our DFT code, on VASP's structures and spins, in units of e. They are usually much smaller than formal charges.", "by_the_cell's_charge": {"+4": {"guest": 0.93, "nearest_neighbours": [{"element": "O", "count": 4, "mean_charge": -1.09, "in_the_perfect_crystal": -1.32}]}, "+2": {"guest": 0.76, "nearest_neighbours": [{"element": "O", "count": 4, "mean_charge": -1.19, "in_the_perfect_crystal": -1.32}]}, "0": {"guest": 0.11, "nearest_neighbours": [{"element": "O", "count": 3, "mean_charge": -1.23, "in_the_perfect_crystal": -1.32}]}}}, "second_code": {"method": "Our DFT code repeated the stable states in r²SCAN as single points on VASP's structures and spins, with its own PAW files and its own energies of the elements. It then searched each for a lower electronic state, with the spin free and the atoms held. The structures, the band edges, any change in a larger supercell and any hydrogen-like estimate are taken from the first calculation, so those aren't checked. For a localised carrier only the closed shell at its structure was repeated, since its energy is taken from that.", "levels_above_valence_band": {"(+2/+1)": {"VASP_eV": 2.45, "dft_eV": 2.48, "difference_as_percent_of_the_gap": 0.8}}, "formation_energy_from_the_elements_in_mid_gap": {"VASP_eV": 3.13, "dft_eV": 2.95, "difference_as_percent": -5.8}, "search_by_charge": {"+4": "It found no state more than 0.05 eV lower.", "+2": "It found no state more than 0.05 eV lower.", "0": "It found no state more than 0.05 eV lower."}}}, "HSE06": {"method": {"name": "HSE06 supercell at one k-point, with the atoms relaxed from where r²SCAN left them after a search in PBEsol, and corrected for its size, with r²SCAN's changes of energy in a larger supercell of 130 atoms", "program": "Our DFT code, after the semilocal runs in VASP 6.6.1, with our own scripts for the search, the relaxations and the size correction", "known_error": "As it's run here, against 9 measured levels of interstitials (all in Si or Ge), this method was 0.13 eV off on average, or 12% of the gap (28% at worst), where guessing mid-gap is 26% off. Any that it didn't find in the gap (2) count as at its edge. That missed our pass mark, since it lacked over a fifth of the levels. It gave no value for 1 more. As it's run here, against 33 measured levels of 4d and 5d metals on a site (21 in Si or Ge), this method was 0.12 eV off on average, or 10% of the gap (32% at worst), and mostly too high, where guessing mid-gap is 26% off. Any that it didn't find in the gap (6) count as at its edge. That passed our mark. The tests of the method as it's run here weren't blind: the calculation, and our rules for which values count, were refined after results on those cases had been seen, though nothing was fitted to them."}, "values": {"host_band_gap_eV": 3.33, "stable_charges": [2, 1, 0], "further_charges_may_be_stable": true, "transition_levels": [{"charges": "+2/+1", "above_valence_band_eV": 2.72, "below_conduction_band_eV": 0.61}, {"charges": "+1/0", "above_valence_band_eV": 3.03, "below_conduction_band_eV": 0.3}], "capture_of_a_carrier": {"charge_before": 1, "captures": "hole", "zero_phonon_line_eV": 2.72, "relaxation_energy_eV": 1.33, "mean_phonon_energy_meV": 63, "huang_rhys_factor": 21.1, "classical_barrier_to_nonradiative_capture_eV": 0.36, "emission_peak_if_radiative_eV": 1.39, "emission_width_at_300_K_eV": 0.74}}}, "DD-RSH-CAM": {"method": {"name": "DD-RSH-CAM supercell at one k-point, with the atoms relaxed from where r²SCAN left them after a search in PBEsol, and corrected for its size, with r²SCAN's changes of energy in a larger supercell of 130 atoms", "program": "Our DFT code, after the semilocal runs in VASP 6.6.1, with our own scripts for the search, the relaxations and the size correction", "known_error": "As it's run here, against 9 measured levels of interstitials (all in Si or Ge), this method was 0.23 eV off on average, or 20% of the gap (54% at worst), and mostly too high, where guessing mid-gap is 26% off. Any that it didn't find in the gap (2) count as at its edge. That missed our pass mark, since it lacked over a fifth of the levels. It gave no value for 1 more. As it's run here, against 31 measured levels of 4d and 5d metals on a site (21 in Si or Ge), this method was 0.17 eV off on average, or 13% of the gap (32% at worst), and mostly too high, where guessing mid-gap is 25% off. Any that it didn't find in the gap (6) count as at its edge. That passed our mark. It gave no value for 2 more. The tests of the method as it's run here weren't blind: the calculation, and our rules for which values count, were refined after results on those cases had been seen, though nothing was fitted to them."}, "values": {"host_band_gap_eV": 4.27, "stable_charges": null, "transition_levels": [{"charges": "+4/+2", "above_valence_band_eV": null, "below_conduction_band_eV": null}, {"charges": "+2/+1", "above_valence_band_eV": 3.13, "below_conduction_band_eV": 1.14}, {"charges": "+1/0", "above_valence_band_eV": 3.86, "below_conduction_band_eV": 0.41}], "capture_of_a_carrier": {"charge_before": 1, "captures": "hole", "zero_phonon_line_eV": 3.13, "relaxation_energy_eV": 1.38, "mean_phonon_energy_meV": 65, "huang_rhys_factor": 21.2, "classical_barrier_to_nonradiative_capture_eV": 0.56, "emission_peak_if_radiative_eV": 1.76, "emission_width_at_300_K_eV": 0.76}}}}, "agreement": "The functionals r²SCAN and HSE06 agree that this defect can turn positive (a donor level), and that it is stable at a charge of +2, +1 and 0. A level counts here however deep it is, and needn't dope the crystal. Further charges may be stable in each. The defect has no settled list of charges in DD-RSH-CAM. Of the levels that can be compared, (+2/+1) differs most: r²SCAN, HSE06 and DD-RSH-CAM put it 74%, 82% and 73% of the way up their gaps, and differ by 9% of the gap. Levels that aren't settled in r²SCAN and DD-RSH-CAM are left out of this comparison, and may differ more. These results aren't independent: the hybrids start from r²SCAN's structures and spins, or from each other's, and try no other charge, and r²SCAN takes HSE06's band edges.", "formation_energy_from_the_elements_in_mid_gap": {"about": "The guest comes from its element at 0 K, and any atom that it replaces returns to its own, so no compound limits their chemical potentials. The Fermi level is in the middle of HSE06's gap, and each method has its own lowest charge there. The elements have r²SCAN's structures and magnetic orders in each method, but for weak moments and moves worth under 0.05 eV, and any change that r²SCAN found in a larger supercell is added in each. Unless it's noted otherwise, the r²SCAN and rev-vdW-DF2 values are VASP's, shifted by our DFT code's difference from it on single points in r²SCAN. The HSE06 value comes from the same code and supercells as its levels, with no dispersion forces. The rev-vdW-DF2 value comes from single points in VASP on r²SCAN's structures and spins, at each charge within 0.5 eV of the lowest in r²SCAN. HSE06's and rev-vdW-DF2's formation energies haven't been checked against measurements. HSE06's value rests on elemental Pd, and a hybrid is poorly suited to a metal with partly filled d bands.", "r²SCAN": {"program": "VASP, shifted towards our DFT code", "charge": 2, "energy_eV": 2.95}, "HSE06": {"program": "our DFT code", "charge": 2, "energy_eV": 2.57, "by_charge_with_fermi_level_at_valence_band_top_eV": {"+2": -0.76, "+1": 1.96, "0": 5.0}}, "rev-vdW-DF2": {"program": "VASP, shifted towards our DFT code", "charge": 2, "energy_eV": 3.06}, "agreement": {"on_the_sign": "they agree", "spread_eV": 0.49, "spread_as_percent_of_the_mean_size": 17}}, "explaining_quantities": {"about": "These are for the first supercell, and the charges that came out stable, except those whose energy is only an estimate. Each functional relaxes from the last one's structure, and stops once it's predicted to gain under 8 meV more (16 in r²SCAN, after its first step), so distances may be a few hundredths of an Å off its own minimum, or still the last one's. One k-point can split bonds that should be equal, by as much as 6% for a soft centre in a narrow gap, and so a splitting of that size doesn't show a real distortion. A guest's move off its site may be false too. Orbitals are Kohn–Sham ones at the supercell's one k-point, which misses the band edges, and count from that functional's own valence-band top with no correction for the cell's charge, so they aren't transition levels. The nearest atoms needn't all be bonded.", "host_band_edges_on_r²SCAN's_structure_with_the_mean_potentials_aligned": {"r²SCAN": {"valence_band_top_eV": 0.0, "conduction_band_bottom_eV": 2.24}, "HSE06": {"valence_band_top_eV": -0.7, "conduction_band_bottom_eV": 2.63}}, "r²SCAN": {"moments_and_shares": "within VASP's atomic spheres", "by_charge": {"+4": {"is_settled": false, "nearest_atoms_Å": {"O": [1.96, 1.96, 1.97, 1.97]}, "largest_move_of_a_host_atom_Å": 0.61, "the_cell's_moment_μB": 2, "moment_on_the_guest_μB": 0.22, "highest_filled_orbital": {"eV": -0.3, "percent_on_the_guest": 1}, "lowest_empty_orbital": {"eV": -0.1, "percent_on_the_guest": 17}}, "+2": {"no_atom_moved_in_this_functional": true, "nearest_atoms_Å": {"O": [2.0, 2.01, 2.01, 2.01]}, "largest_move_of_a_host_atom_Å": 0.62, "the_cell's_moment_μB": 0, "highest_filled_orbital": {"eV": -0.21, "percent_on_the_guest": 10}, "lowest_empty_orbital": {"eV": 2.59, "percent_on_the_guest": 1}}, "+1": {"nearest_atoms_Å": {"O": [2.13, 2.13, 2.14, 2.14], "Sr": [2.55, 2.55]}, "largest_move_of_a_host_atom_Å": 0.59, "percent_of_the_trapped_carrier_on_the_guest": 52}, "0": {"nearest_atoms_Å": {"O": [2.05, 2.07, 2.19], "Sr": [2.54, 2.54]}, "largest_move_of_a_host_atom_Å": 0.61, "the_cell's_moment_μB": 0, "highest_filled_orbital": {"eV": 1.35, "percent_on_the_guest": 53}, "lowest_empty_orbital": {"eV": 2.68, "percent_on_the_guest": 1}}}}, "HSE06": {"moments_and_shares": "Hirshfeld's and Voronoi's, in our DFT code", "by_charge": {"+4": {"is_settled": false, "nearest_atoms_Å": {"O": [1.92, 1.92, 1.94, 1.94]}, "largest_move_of_a_host_atom_Å": 0.62, "the_cell's_moment_μB": 2, "moment_on_the_guest_μB": 0.31, "highest_filled_orbital": {"eV": -0.24, "percent_on_the_guest": 1}, "lowest_empty_orbital": {"eV": 0.92, "percent_on_the_guest": 16}}, "+3": {"is_settled": false, "nearest_atoms_Å": {"O": [1.9, 1.9, 1.99, 1.99]}, "largest_move_of_a_host_atom_Å": 0.62, "the_cell's_moment_μB": 1, "moment_on_the_guest_μB": 0.3, "highest_filled_orbital": {"eV": -0.22, "percent_on_the_guest": 2}, "lowest_empty_orbital": {"eV": 0.9, "percent_on_the_guest": 28}}, "+2": {"nearest_atoms_Å": {"O": [2.0, 2.0, 2.0, 2.0]}, "largest_move_of_a_host_atom_Å": 0.61, "the_cell's_moment_μB": 0, "highest_filled_orbital": {"eV": -0.22, "percent_on_the_guest": 4}, "lowest_empty_orbital": {"eV": 3.73, "percent_on_the_guest": 1}}, "+1": {"nearest_atoms_Å": {"O": [2.14, 2.14, 2.14, 2.14], "Sr": [2.56, 2.56]}, "largest_move_of_a_host_atom_Å": 0.61, "the_cell's_moment_μB": 1, "moment_on_the_guest_μB": 0.63, "highest_filled_orbital": {"eV": 1.51, "percent_on_the_guest": 44}, "lowest_empty_orbital": {"eV": 3.83, "percent_on_the_guest": 1}}, "0": {"nearest_atoms_Å": {"O": [2.06, 2.09, 2.17], "Sr": [2.53, 2.54]}, "largest_move_of_a_host_atom_Å": 0.57, "the_cell's_moment_μB": 0, "highest_filled_orbital": {"eV": 1.51, "percent_on_the_guest": 48}, "lowest_empty_orbital": {"eV": 3.83, "percent_on_the_guest": 1}}}}, "DD-RSH-CAM": {"moments_and_shares": "Hirshfeld's and Voronoi's, in our DFT code", "by_charge": {"+4": {"is_settled": false, "nearest_atoms_Å": {"O": [1.93, 1.93, 1.95, 1.95]}, "largest_move_of_a_host_atom_Å": 0.62, "the_cell's_moment_μB": 2, "moment_on_the_guest_μB": 0.19, "highest_filled_orbital": {"eV": -0.23, "percent_on_the_guest": 0}, "lowest_empty_orbital": {"eV": 2.19, "percent_on_the_guest": 10}}, "+2": {"is_settled": false, "nearest_atoms_Å": {"O": [1.98, 1.98, 1.98, 1.98]}, "largest_move_of_a_host_atom_Å": 0.6, "the_cell's_moment_μB": 0, "highest_filled_orbital": {"eV": -0.22, "percent_on_the_guest": 3}, "lowest_empty_orbital": {"eV": 4.67, "percent_on_the_guest": 0}}, "+1": {"is_settled": false, "nearest_atoms_Å": {"O": [2.13, 2.13, 2.14, 2.14], "Sr": [2.54, 2.54]}, "largest_move_of_a_host_atom_Å": 0.59, "the_cell's_moment_μB": 1, "moment_on_the_guest_μB": 0.67, "highest_filled_orbital": {"eV": 1.38, "percent_on_the_guest": 40}, "lowest_empty_orbital": {"eV": 4.76, "percent_on_the_guest": 1}}, "0": {"is_settled": false, "nearest_atoms_Å": {"O": [2.09, 2.12, 2.18], "Sr": [2.53, 2.53]}, "largest_move_of_a_host_atom_Å": 0.57, "the_cell's_moment_μB": 0, "highest_filled_orbital": {"eV": 1.85, "percent_on_the_guest": 51}, "lowest_empty_orbital": {"eV": 4.76, "percent_on_the_guest": 0}}}}}, "structure": {"host": {"relaxed_in": "r²SCAN", "relaxed_by": "our DFT code", "cell": {"a": 3.907}, "sites": [["Sr", "1a", 0, 0, 0], ["Ti", "1b", 0.5, 0.5, 0.5], ["O", "3c", 0, 0.5, 0.5]], "starting_structure": "a measured one from the Crystallography Open Database"}, "defect_in_r²SCAN": {"supercell_vectors_Å": [[3.907, 7.813, 3.907], [3.907, 3.907, -7.813], [-3.907, 7.813, -3.907]], "the_16_nearest_atoms_from_the_guest_by_charge_Å": {"+4, not settled": [["O", 0.0, 0.0, -1.96], ["O", -0.01, 0.0, 1.96], ["O", -1.97, 0.0, 0.0], ["O", 1.97, -0.01, -0.01], ["Sr", -0.01, 2.56, -0.01], ["Sr", -0.01, -2.57, -0.01], ["Ti", 2.04, 0.0, 2.03], ["Ti", -2.05, 0.0, 2.03], ["Ti", 2.04, 0.0, -2.05], ["Ti", -2.05, -0.01, -2.04], ["O", 1.88, 1.94, 1.89], ["O", 1.89, -1.95, 1.9], ["O", -1.9, 1.93, -1.91], ["O", -1.89, -1.95, -1.9], ["O", -1.92, 1.95, 1.93], ["O", 1.92, 1.95, -1.93]], "+2": [["O", -0.04, 2.0, -0.01], ["O", 0.05, 0.01, -2.01], ["O", -0.06, 0.0, 2.01], ["O", 0.03, -2.01, 0.01], ["Sr", -2.57, -0.03, -0.04], ["Sr", 2.57, 0.05, 0.03], ["Ti", -0.03, -1.99, -2.01], ["Ti", 0.02, 2.01, 2.01], ["Ti", 0.02, -2.01, 2.01], ["Ti", -0.01, 2.03, -2.02], ["O", -1.98, -1.85, -1.87], ["O", 1.97, 1.87, 1.87], ["O", 1.97, -1.88, 1.99], ["O", 1.94, -1.97, -1.96], ["O", -1.98, 1.89, -2.0], ["O", -1.98, -2.0, 1.89]], "+1": [["O", 0.02, -2.13, 0.01], ["O", -0.03, 2.13, -0.01], ["O", -0.04, 0.0, 2.14], ["O", 0.04, 0.01, -2.14], ["Sr", 2.54, 0.03, 0.04], ["Sr", -2.55, -0.03, -0.04], ["Ti", 0.01, 1.98, 1.98], ["Ti", -0.02, -1.97, -1.99], ["Ti", 0.01, -1.99, 1.98], ["Ti", -0.01, 1.99, -1.98], ["O", 1.97, 1.86, 1.88], ["O", -1.97, -1.86, -1.88], ["O", 1.97, -1.87, 1.98], ["O", -1.97, 1.88, -1.98], ["O", 1.94, -1.96, -1.94], ["O", -1.94, 1.97, 1.94]], "0": [["O", -0.22, 0.0, -2.04], ["O", -0.25, 0.01, 2.06], ["O", 2.19, 0.0, 0.02], ["Sr", -0.23, 2.53, 0.03], ["Sr", -0.26, -2.53, 0.03], ["Ti", 1.82, 0.02, -1.93], ["Ti", 1.82, 0.0, 1.97], ["O", -2.78, 0.0, 0.05], ["Ti", -2.13, -0.01, -1.79], ["Ti", -2.15, 0.0, 1.86], ["O", 1.68, 1.96, 1.86], ["O", 1.68, -1.93, 1.9], ["O", 1.71, 1.97, -1.85], ["O", 1.72, -1.96, -1.9], ["O", -2.14, -1.95, -1.78], ["O", -2.13, 1.95, -1.81]]}}}, "notes": {"on all the methods": ["The perfect crystal gains by a distortion that a defect or a carrier set off in another calculation, so it is probably unstable at 0 K. These numbers count from the undistorted form, and a state whose cell has taken up that distortion comes out too low.", "Charges from +4 to 0 were calculated, in a supercell of 60 atoms whose images lie 9.6 Å apart. There, at one mean-value k-point, away from Γ, VASP relaxed 131 defect structures with PBEsol, and then, with r²SCAN, the best at each charge that the defect held. A relaxation stops, often at its first step in the second functional, once it is predicted to gain under 4 meV more in the first or 8 meV in the second (16 after its first step), and that gain is counted. One that runs out of steps may have up to 50 meV left. The size correction (after Kumagai and Oba) uses a static permittivity taken as over 200. In our DFT code's perturbation theory with r²SCAN a polar vibration is imaginary, at 91i cm⁻¹, so the crystal has no static permittivity of its own, and that vibration is taken as real and very soft. Of the structures in PBEsol, 108 began from random places, at charges of +4, +3, +2, +1 and 0, and one of these came to no usable end. An earlier best structure at each such charge was also relaxed further in PBEsol, towards a tolerance of 0.2 meV. Where PBEsol left other forms near the best there, the lowest few were relaxed in r²SCAN too. Last, three in PBEsol began from the best structure of a nearby charge. That stage found no clearly lower state that is counted.", "Only its likeliest places and some random ones were calculated, so a lower one may have been missed.", "A guest that takes a host atom's site, and leaves that atom between the others, can count as this defect too, but the search often misses such forms. The values aren't compared with those of the two as separate defects, which may cost less.", "Only the nearest neighbours are listed, so longer bonds may be left out.", "Every value leaves out spin–orbit coupling, which in r²SCAN narrows the host's gap by 0.02 eV (1%).", "The host was relaxed with its symmetry kept. On a coarser k-mesh that both codes took, VASP's gap with the supercell's PAW files differs from our DFT code's in HSE06 by −0.077 eV (−2.3%), and in DD-RSH-CAM by −0.089 eV (−2.1%). The conduction-band bottom is set by our DFT code's gap, so depths below it from VASP's cells would change by as much against VASP's own.", "DD-RSH-CAM's share of exact exchange comes from the electronic permittivity in r²SCAN, and wasn't made self-consistent. Fitted to the screening in the random-phase approximation on r²SCAN's bands, its inverse range is 1.43 Å⁻¹.", "The search can still miss a lower structure. In 91 settled defects of a random sample, twelve further random starting structures at each charge that they held lowered the least energy at some Fermi level by over 0.1 eV in 11, in r²SCAN's first supercell. The median of those falls was 0.4 eV (17% of the gap), and the largest 1.9 eV. Counting unstable charges too, 27 of 424 states fell by over 0.1 eV. This record's search had one more round than was tested there, and how often that still misses a structure wasn't measured.", "To scale any error here, 0.1 eV is 3% of this crystal's gap in HSE06. The tests and other runs of ours that the methods' notes cite mostly used earlier builds of the programs."], "on r²SCAN": ["Aligned by the mean electrostatic potential, HSE06's valence-band top lies 0.70 eV below r²SCAN's, and its conduction-band bottom 0.39 eV above r²SCAN's, whose gap is 2.24 eV with the supercell's settings. Unless it is said below, a deep level stays put while those edges move, so its depth changes by that edge's shift.", "With r²SCAN, VASP also relaxed the states that are stable or nearly so in a larger supercell, of 130 atoms whose images lie 12.4 Å apart, and corrected them likewise. That changed their energies by −0.06 eV at +3, −0.01 eV at +2, −0.05 eV at +1 with the electron trapped and −0.15 eV at 0. One more state was run in that cell, but at a charge of +4, a carrier that was held in the first cell didn't stay localised there by our test, which can be too strict, so its energy is less sure. The results include those changes, while the structures and the relaxation that follows a capture are the first cell's. Any other charge takes the change of the nearest one that was repeated without a trapped carrier. Counting from the valence-band top, the first cell alone gave (+4/+2) at 0.57 eV; (+2/+1) at 2.49 eV; (+1/0) unsettled at 3.26 eV. Not all of that is settled.", "At the level (+2/+1) the electron is localised on a single Pd (one with 4 O neighbours). Its energy is taken from the orbital that it fills, in the distorted cell with that orbital empty, since r²SCAN would spread it out, and moves with the conduction-band bottom from r²SCAN to HSE06. The level (+1/0) isn't settled, since if the localised electron comes out too deep, it comes out too near the conduction band. The crossing (+2/0) doesn't depend on that, and lies 2.80 eV above the valence-band top. It isn't clear whether one of its orbitals shifts with a band edge from r²SCAN to HSE06, which leaves its level (+4/+2) unsettled.", "At a charge of +2, it has 4 O at 2.01 Å. At a charge of +4, with two unpaired electrons and 49% of the atoms' spin on one Pd and six O, it has 4 O at 1.97 Å. At a charge of 0, it has 3 O at 2.05 to 2.19 Å. At a charge of +1 the defect has the localised electron. 52% of its orbital is on one Pd, with 40% in all on four O nearby. The Pd's 4 bonds to O, of 2.01 Å, lengthen by 0.13 Å.", "At a charge of +1 the defect can capture a hole from the valence-band top, which frees 2.45 eV. The atoms then move, by 1.5 amu^½ Å in mass-weighted distance, and give 1.02 eV to phonons, so the emission peaks at 1.44 eV. Of that relaxation, 0.32 eV is the correction for the cell's size, mostly for the ions' polarisation beyond it. The motion and its forces are only those within the cell. By the forces that set off that motion, the phonons' mean energy is 61 meV, and so the Huang–Rhys factor is 17. That makes the band 0.59 eV wide at half its height in the cold, and 0.65 eV at 300 K. The two states' parabolas cross 0.51 eV up, which is the classical barrier to capture without light. Any error in HSE06's gap passes into these energies. Stiff modes rule the phonons' mean energy, so the Huang–Rhys factor is a lower bound. This isn't the light of a transition within Pd's own d or f shells, which wasn't calculated. The hole is taken from its band's edge, though by this method it first traps itself in this crystal, by perhaps 0.15 eV, which would lower the zero-phonon line by as much. In our tests of an earlier version of this method in GaN, emission peaks were 0.15 to 0.9 eV too low, or 4 to 26% of its gap.", "Where Pd has a partly filled d or f shell, its levels are less sure, since r²SCAN misplaces such a shell. No run was made at a negative charge, since the search stops where PBEsol shows no level of the defect's own for more electrons, so such a state isn't ruled out.", "At a charge of +4, but for the move of the valence-band top to HSE06's, holes are bound hardly more deeply than in the perfect crystal, if at all, and may lie on the host. So that charge isn't counted. The charge +3 misses being stable by 0.64 eV. But its hole is taken to move with the valence-band top from r²SCAN to HSE06, which adds 0.70 eV, while those at +4 aren't, in much the same structure. So it may be stable, and its energy and levels aren't settled. Whether a charge more positive than +2 is stable isn't known, since that turns on an energy that this method can't give.", "These numbers aren't settled, and are only for information. With the Fermi level at the valence-band top, the formation energy came out at −1.57 eV at a charge of +4 and −0.33 eV at +3. Counted from the valence-band top, the runs put the level (+4/+2) at 0.59 eV and the level (+1/0) at 3.15 eV.", "With the Fermi level less than 0.19 eV above the valence-band top its energy is below zero, so it would form until it had pushed the Fermi level back.", "In such a compound of Ti, HSE06's gap may be too wide as well as too narrow, and the levels' depths err with it. The edges' error also passes into the formation energies of charged states, and of those with a shallow or localised carrier.", "The chemical potentials rest on energies at 0 K in r²SCAN, by our DFT code, of the elements, the host and any competing phases, each relaxed within its symmetry and searched for lower magnetic states in small cells. Those phases were picked from lists of known and predicted crystals by earlier calculations and learned potentials' estimates, so one may have been missed. Unmeasured cells that seem to be only the host with a little of the guest weren't counted.", "No charge more positive than +4 was calculated, though it may reach one, so a level may be missing, and the formation energy too high."], "on HSE06": ["Our DFT code then relaxed the perfect cell and six of the defect's structures in HSE06, on the same lattice. The perfect cell's atoms hardly moved. The valence-band top is the perfect cell's highest level, moved by HSE06's step from its k-point to the true top, and the gap of 3.3 eV is HSE06's by our DFT code.", "The study in r²SCAN has these doubts. At a charge of +4, but for the move of the valence-band top to HSE06's, holes are bound hardly more deeply than in the perfect crystal, if at all, and may lie on the host. So that charge isn't counted. The charge +3 misses being stable by 0.64 eV. But its hole is taken to move with the valence-band top from r²SCAN to HSE06, which adds 0.70 eV, while those at +4 aren't, in much the same structure. So it may be stable, and its energy and levels aren't settled. Whether a charge more positive than +2 is stable isn't known, since that turns on an energy that this method can't give. The hybrid started only from its structures, so a level beside a charge of +4 isn't settled here either.", "A charge of +3 or +4 isn't counted, since its last carriers may belong to the host, and stay near the defect only in so small a cell. But it may be a real state of the defect.", "At each structure's end our DFT code searched for a lower electronic state, with the net spin free. The atoms were held in that search, so it can miss a state that is lower only once they have moved. For the states that count it found none more than 0.03 eV lower.", "With r²SCAN, VASP also relaxed the states that are stable or nearly so in a larger supercell, of 130 atoms whose images lie 12.4 Å apart, and corrected them likewise. That changed their energies by −0.06 eV at +3, −0.01 eV at +2, −0.05 eV at +1 and −0.15 eV at 0. One more state was run in that cell, but at a charge of +4, a carrier that was held in the first cell didn't stay localised there by our test, which can be too strict, so its energy is less sure. HSE06 wasn't run in that cell, and its energies at those charges are given the same changes. Any other charge takes the change of the nearest one that was repeated without a trapped carrier. Where its own electron is spread and not trapped, that state takes the change of the one without it.", "As the Fermi level rises through the gap, the defect's charge seems to go from +4 to +3, then +2, then +1, then 0. (+4/+3) isn't settled, and came out 0.21 eV above the valence-band top and 3.12 eV below the conduction-band bottom. (+3/+2) isn't settled, and came out 0.23 eV above the valence-band top and 3.10 eV below the conduction-band bottom. (+2/+1) lies 2.72 eV above the valence-band top and 0.61 eV below the conduction-band bottom. (+1/0) lies 3.03 eV above the valence-band top and 0.30 eV below the conduction-band bottom. No negative state was found to be stable in the gap.", "Counting from the valence-band top, the study from r²SCAN's energies, in the same gap, has (+4/+2) at 0.59 eV; (+2/+1) at 2.45 eV; (+1/0) unsettled at 3.15 eV. That study's energy at a charge of +1 isn't plain r²SCAN's, whose self-interaction tends to spread a carrier. The trapped electron's energy is taken from its orbital, as calculated in the same structure without that carrier. Not all of that study's levels are settled.", "At a charge of +2, it has 4 O at 2.00 Å. At a charge of +3, with one unpaired electron and 81% of the atoms' spin on one Pd and two O, it has 4 O at 1.90 to 1.99 Å. At a charge of +1, with one unpaired electron and 58% of the atoms' spin on one Pd, it has 4 O at 2.14 Å and 2 Sr at 2.56 Å. At a charge of +4, with two unpaired electrons and 64% of the atoms' spin on two O and one Pd, it has 4 O at 1.92 to 1.94 Å. At a charge of 0, it has 3 O at 2.06 to 2.17 Å.", "The defect's own relaxation in HSE06 gained 0.27 eV at +4, 0.22 eV at +3, 0.04 eV at +2, 0.02 eV at +1 and 0.05 eV at 0. With self-interaction taken out, the study in r²SCAN traps an electron 0.88 eV from the conduction-band bottom, at a charge of +1. Methods can differ by half an eV or more on such a carrier, even on one structure.", "At a charge of +1 the defect can capture a hole from the valence-band top, which frees 2.72 eV. The atoms then move, by 1.6 amu^½ Å in mass-weighted distance, and give 1.33 eV to phonons, so the emission peaks at 1.39 eV. Of that relaxation, 0.34 eV is the correction for the cell's size, mostly for the ions' polarisation beyond it. The motion and its forces are only those within the cell. By the forces that set off that motion, the phonons' mean energy is 63 meV, and so the Huang–Rhys factor is 21. That makes the band 0.68 eV wide at half its height in the cold, and 0.74 eV at 300 K. The two states' parabolas cross 0.36 eV up, which is the classical barrier to capture without light. Any error in HSE06's gap passes into these energies. Stiff modes rule the phonons' mean energy, so the Huang–Rhys factor is a lower bound. This isn't the light of a transition within Pd's own d or f shells, which wasn't calculated. This hybrid's light, as it's calculated here, wasn't checked against measurement.", "Where Pd has a partly filled d or f shell, its levels are less sure, since its starting structures and spins come from semilocal functionals, and a hybrid too can misplace such a shell. No run was made at a negative charge, since the search stops where PBEsol shows no level of the defect's own for more electrons, so such a state isn't ruled out. That near the valence-band top, and at so high a charge, (+4/+3) and (+3/+2) may not lie in the gap at all, given the error of the correction for the cell's size.", "In such a compound of Ti, HSE06's gap may be too wide as well as too narrow, and the levels' depths err with it.", "The search can miss holes that are trapped on separate anions, and the hybrid was given a further start for them only where its notes say so, on one choice of atoms. So a state with several holes may lie lower than any here, by some tenths of an eV or more, which would move or add levels on the valence band's side."], "on DD-RSH-CAM": ["Our DFT code then relaxed the perfect cell and six of the defect's structures in DD-RSH-CAM, on the same lattice. The perfect cell's atoms hardly moved. The valence-band top is the perfect cell's highest level, moved by DD-RSH-CAM's step from its k-point to the true top, and the gap of 4.3 eV is DD-RSH-CAM's by our DFT code. DD-RSH-CAM's share of exact exchange falls from 100% at short range to 18% at long range, which is the inverse of the crystal's electronic permittivity, and is half way between at 0.3 Å. Where a band edge is made of d levels whose shell isn't full, DD-RSH-CAM's gap can be far too wide: by 1 to 3 eV in the monoxides from MnO to NiO (Liu et al., 2020, J. Phys.: Condens. Matter 32, 015502). In our tests it is 0.7 eV too wide in TiO₂, whose shell is empty, and in LiCoO₂, whose cobalt has no moment, it is 6.5 eV where HSE06 gives 4.2.", "The study in r²SCAN has these doubts. At a charge of +4, but for the move of the valence-band top to HSE06's, holes are bound hardly more deeply than in the perfect crystal, if at all, and may lie on the host. So that charge isn't counted. The charge +3 misses being stable by 0.64 eV. But its hole is taken to move with the valence-band top from r²SCAN to HSE06, which adds 0.70 eV, while those at +4 aren't, in much the same structure. So it may be stable, and its energy and levels aren't settled. Whether a charge more positive than +2 is stable isn't known, since that turns on an energy that this method can't give. The hybrid started only from its structures, so a level beside a charge of +4 isn't settled here either.", "At each structure's end our DFT code searched for a lower electronic state, with the net spin free. The atoms were held in that search, so it can miss a state that is lower only once they have moved. For the states that count it found none more than 0.03 eV lower.", "With r²SCAN, VASP also relaxed the states that are stable or nearly so in a larger supercell, of 130 atoms whose images lie 12.4 Å apart, and corrected them likewise. That changed their energies by −0.06 eV at +3, −0.01 eV at +2, −0.05 eV at +1 and −0.15 eV at 0. One more state was run in that cell, but at a charge of +4, a carrier that was held in the first cell didn't stay localised there by our test, which can be too strict, so its energy is less sure. DD-RSH-CAM wasn't run in that cell, and its energies at those charges are given the same changes. Any other charge takes the change of the nearest one that was repeated without a trapped carrier. Where its own electron is spread and not trapped, that state takes the change of the one without it.", "As the Fermi level rises through the gap, the defect's charge seems to go from +4 to +2, then +1, then 0. (+4/+2) isn't settled, and came out 0.74 eV above the valence-band top and 3.52 eV below the conduction-band bottom. It takes more than one electron at once, but there the charge +3 lies 0.01 eV higher, so near that a negative U isn't shown. (+2/+1) lies 3.13 eV above the valence-band top and 1.14 eV below the conduction-band bottom. (+1/0) lies 3.86 eV above the valence-band top and 0.41 eV below the conduction-band bottom. No negative state was found to be stable in the gap.", "Counting from the valence-band top, the study from r²SCAN's energies, in HSE06's gap of 3.3 eV, has (+4/+2) at 0.59 eV; (+2/+1) at 2.45 eV; (+1/0) unsettled at 3.15 eV. That puts (+4/+2) 2.74 eV and (+2/+1) 0.88 eV below HSE06's conduction-band bottom. That study's energy at a charge of +1 isn't plain r²SCAN's, whose self-interaction tends to spread a carrier. The trapped electron's energy is taken from its orbital, as calculated in the same structure without that carrier. Not all of that study's levels are settled.", "At a charge of +2, it has 4 O at 1.98 Å. At a charge of +1, with one unpaired electron and 59% of the atoms' spin on one Pd, it has 4 O at 2.13 Å and 2 Sr at 2.54 Å. At a charge of +4, with two unpaired electrons and 64% of the atoms' spin on two O, it has 4 O at 1.94 Å. At a charge of 0, it has 3 O at 2.09 to 2.18 Å and 2 Sr at 2.53 Å.", "The defect's own relaxation in DD-RSH-CAM gained 0.65 eV at +4, 0.43 eV at +3, 0.09 eV at +2, 0.06 eV at +1 and 0.11 eV at 0. With self-interaction taken out, the study in r²SCAN traps an electron 0.88 eV from the conduction-band bottom, at a charge of +1. Methods can differ by half an eV or more on such a carrier, even on one structure.", "At a charge of +1 the defect can capture a hole from the valence-band top, which frees 3.13 eV. The atoms then move, by 1.7 amu^½ Å in mass-weighted distance, and give 1.38 eV to phonons, so the emission peaks at 1.76 eV. Of that relaxation, 0.34 eV is the correction for the cell's size, mostly for the ions' polarisation beyond it. The motion and its forces are only those within the cell. By the forces that set off that motion, the phonons' mean energy is 65 meV, and so the Huang–Rhys factor is 21. That makes the band 0.70 eV wide at half its height in the cold, and 0.76 eV at 300 K. The two states' parabolas cross 0.56 eV up, which is the classical barrier to capture without light. Any error in DD-RSH-CAM's gap passes into these energies. Stiff modes rule the phonons' mean energy, so the Huang–Rhys factor is a lower bound. This isn't the light of a transition within Pd's own d or f shells, which wasn't calculated. This hybrid's light, as it's calculated here, wasn't checked against measurement.", "Where Pd has a partly filled d or f shell, its levels are less sure, since its starting structures and spins come from semilocal functionals, and a hybrid too can misplace such a shell. No run was made at a negative charge, since the search stops where PBEsol shows no level of the defect's own for more electrons, so such a state isn't ruled out.", "The search can miss holes that are trapped on separate anions, and the hybrid was given a further start for them only where its notes say so, on one choice of atoms. So a state with several holes may lie lower than any here, by some tenths of an eV or more, which would move or add levels on the valence band's side.", "No charge more positive than +4 was calculated, though it may reach one, so a level may be missing, and the formation energy too high."]}, "run_times": ["HSE06 single point, with a search for lower states, in our DFT code, 2 runs (60 to 61 atoms): 207 to 244 s each on 8 vCPUs (AMD EPYC, Intel Xeon).", "HSE06 relaxation, with a search for lower states, in our DFT code, 7 runs (60 to 61 atoms): 83 to 2,346 s each on 8 vCPUs (AMD EPYC, Intel Xeon).", "HSE06 band edges of the host in our DFT code (5 atoms): 6 s on 16 vCPUs (AMD EPYC).", "DD-RSH-CAM single point, with a search for lower states, in our DFT code, 2 runs (60 to 61 atoms): 165 to 386 s each on 8 vCPUs (AMD EPYC).", "DD-RSH-CAM relaxation, with a search for lower states, in our DFT code, 7 runs (60 to 61 atoms): 120 to 3,783 s each on 8 vCPUs (AMD EPYC, Intel Xeon).", "DD-RSH-CAM band edges of the host in our DFT code (5 atoms): 7 s on 16 vCPUs (AMD EPYC).", "HSE06 single point of a reference in our DFT code (1 atoms): 21 s on 8 vCPUs (AMD EPYC).", "r²SCAN single point, with a search for lower states, in our DFT code, 5 runs (60 to 61 atoms): 35 to 162 s each on 8 vCPUs (AMD EPYC, Intel Xeon).", "r²SCAN single point of a reference in our DFT code (1 atoms): 3 s on 8 vCPUs (AMD EPYC)."]}